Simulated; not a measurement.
{"step": "PF* → F* + P*", "face": "IrAl(110)", "about": "Part of a network of reactions for the thermal atomic layer deposition of IrAl on itself. The slab was cut from the crystal at rev-vdW-DF2's lattice (a = 3.006 Å), and is 6.5 Å thick, with its lowest 50% of atoms held and Al and Ir outermost. In rev-vdW-DF2 it had the lowest surface energy, by only 1 to 3%, of 8 endings of 5 low-index faces that aren't polar, each in its smallest cell, at chemical potentials midway between those of the film's equilibria with its two neighbouring solids. In rev-vdW-DF2's tests of this slab with Cl, CO and an adatom, a finer k-mesh than the energies' moved an energy of adsorption by up to 0.04 eV (2.2%), a wider cell (where the site was the same) by 0.02 eV (1.0%), and more held layers by 0.08 eV (4.1%), where the percentages are of those energies' mean size.", "method": "Plane-wave PAW DFT in our DFT code. rev-vdW-DF2 made the structures and vibrations, from starts that learned potentials proposed, and r²SCAN+rVV10, optB88-vdW and RPBE are single points on those structures. optB88-vdW is close kin to rev-vdW-DF2, so their agreement shows little, and RPBE has no dispersion, so it binds large fragments too weakly. A star marks what is adsorbed. Each fragment is alone in its cell on a clean face, where a film that grows is crowded and rough. Energies are electronic, with no zero-point energy unless they say so. The slab is Al32Ir32, with its lowest 32 atoms held, in a cell of 1.02 nm² by 22.5 Å, with a dipole correction. Its k-mesh is 2×2 shifted for structures and 3×3 for energies, which are extrapolated from a Gaussian smearing of 0.2 eV. Each energy had a search for lower electronic states. rev-vdW-DF2's also tested for a magnet, and the other methods have spin only where it found one. Wavenumbers are with the slab held still, so by the reduced mass the stretch of a bond to one of its atoms is too low, by up to about half where that atom is much the lighter. Reactants and products are each at their lowest found, and apart, from runs that aren't among those timed here. Atoms count as bonded within 1.22 times the sum of their covalent radii plus 0.1 Å, and hollows of different stacking aren't told apart.", "search": "The learned potential PET-MAD began 18 scans and 40 guesses with the bonds half made, and refined the lowest, which it also tried at 24 other places. Another learned potential climbed from 32 copies of the lowest tops. DFT tried 2 of the lowest paths, and a lower one may exist. Moves between sites and conformers are taken to be faster than the step. One calculator jumped between all these structures, which is the likely cause of any warning on its trajectory's energy.", "known_errors": ["Against 15 barriers of small molecules on Ru, Rh, Ir and NiAl, derived from measurements (three are those of functionals that match molecular beams, one of them RPBE), the mean absolute error was 0.41 eV (46% of the mean size) in rev-vdW-DF2, 0.50 (55%) in r²SCAN+rVV10, 0.35 (39%) in optB88-vdW and 0.16 (18%) in RPBE. On average rev-vdW-DF2 put the 7 from the gas 0.56 eV (77%) too low, the 5 splittings on the surface 0.29 eV (31%) too low and the 3 recombinations 0.28 eV (22%) too high. In rev-vdW-DF2, 29 differences between them of over 0.2 eV (0.87 on average) were 58% off, and 86% had the right sign. So rev-vdW-DF2 missed our pass mark (0.2 eV and 25%, with differences under 50% off and 85% right in sign). RPBE met it. Trends between faces are barely tested. No measured case had a halogen, a precursor or a large ligand, or was on Mo or a silicide.", "A random 162 steps were searched again on PET-MAD alone, about three times as hard and from another seed. In rev-vdW-DF2 its top was over 0.1 eV lower (about 14% of a typical barrier) in 24, and that much higher in 11. Only 10 of the lower ones were converged saddles that lead to the products, and those were at most 0.5 eV lower.", "As a test of the program alone, VASP made r²SCAN+rVV10 single points on the same structures for 1099 steps of smaller fragments without spin. Its barriers differed from our DFT code's by a mean 0.004 eV (0.6% of their mean size), and by at most 0.03."], "outcome": "The top is a saddle that was converged on DFT's forces, with a negative curvature along its mode. DFT relaxations from its two sides gave the structures before and after it. Those could stop at 0.05 eV/Å, so either may be a shelf and no true minimum. The saddle's mode hardly changes the reacting F–P distance, so it's mainly another motion, such as a turn, a slide or an approach to the slab.", "top_above_the_reactants_eV": {"rev-vdW-DF2": 0.19, "r²SCAN+rVV10": 0.09, "optB88-vdW": 0.21, "RPBE": 0.28, "range": "0.19 eV, 99% of their mean size (0.12 eV without RPBE)"}, "reaction_energy_eV": {"rev-vdW-DF2": 0.06, "r²SCAN+rVV10": 0.07, "optB88-vdW": 0.02, "RPBE": -0.03, "range": "0.10 eV, of values near zero (0.05 eV without RPBE)", "signs": "too near zero to tell"}, "rates": {"about": "By transition-state theory, at kT/h over the highest in free energy of the top and the two sides, with no tunnelling, diffusion or count of equivalent paths. Where two fragments meet, a constant is per site, and is to be multiplied by both coverages. The adsorbate's atoms vibrate harmonically on a rigid slab, with imaginary modes and those under 50 cm⁻¹ raised to that, which understates the entropy of what is loosely bound.", "°C": [200, 300, 400], "forward": {"rev-vdW-DF2_zero_point_change_to_the_top_eV": -0.02, "rev-vdW-DF2_prefactor_over_the_top_at_300_°C_per_s": "5.0e+12", "log10_rate_constant_per_s": {"rev-vdW-DF2": [10.8, 11.1, 11.4], "r²SCAN+rVV10": [11.9, 12.1, 12.2], "optB88-vdW": [10.6, 11.0, 11.3], "RPBE": [9.8, 10.4, 10.7], "range": [2.1, 1.7, 1.5], "range_without_RPBE": [1.3, 1.1, 0.9]}}, "backward": {"rev-vdW-DF2_zero_point_change_to_the_top_eV": -0.01, "rev-vdW-DF2_prefactor_over_the_top_at_300_°C_per_s": "1.2e+12", "log10_rate_constant_per_s": {"rev-vdW-DF2": [10.8, 11.1, 11.2], "r²SCAN+rVV10": [12.0, 12.0, 12.0], "optB88-vdW": [10.2, 10.5, 10.8], "RPBE": [8.9, 9.5, 9.9], "range": [3.1, 2.5, 2.1], "range_without_RPBE": [1.8, 1.5, 1.2]}}}, "in_rev-vdW-DF2": {"apart": {"PF*": "F to 1 Al; P to 2 Al and 2 Ir", "F*": "F to 1 Al", "P*": "P to 2 Al and 2 Ir"}, "along_the_path": {"before": {"eV_against_the_top_on_the_structures_mesh": -0.26, "parting_F1–P2_Å": 2.19, "bonded": "F to 1 Al; P to 2 Al and 2 Ir"}, "top": {"eV_against_the_top_on_the_structures_mesh": 0.0, "parting_F1–P2_Å": 3.17, "bonded": "F to 2 Al; P to 2 Al and 2 Ir"}, "after": {"eV_against_the_top_on_the_structures_mesh": -0.09, "parting_F1–P2_Å": 3.52, "bonded": "F to 1 Al; P to 2 Al and 2 Ir"}}, "at_the_top": {"bonds_to_the_slab_Å": {"F1–Al(s)": [1.88, 2.21], "P2–Ir(s)": [2.29, 2.29], "P2–Al(s)": [2.65, 2.94]}, "bader_charge_e": -0.98, "bader_charges_e": {"F1": -0.88, "P2": -0.1}, "work_function_eV": {"clean": 5.22, "with_it": 5.19}, "d_band_centre_of_the_bonded_atoms_when_clean_eV": -1.69, "largest_move_of_a_slab_atom_Å": 0.2, "wavenumbers_cm-1": "52 96 185 247 350 361", "structure_Å": "F1 0.00 0.00 1.33; P2 -3.09 0.65 1.61; Al(s) 0.53 1.70 0.03; Al(s) -1.09 -0.80 0.02; Al(s) -4.78 1.82 -0.07; Ir(s) -3.74 -0.71 -0.11; Ir(s) -2.12 1.75 -0.14"}}, "doubts": ["Some of these results are doubtful; see the notes after them."], "notes_on_the_results": {"doubts": ["On a rigid slab the saddle has no imaginary mode, so its lowest one is left out of the rates."]}, "run_times": ["a search for a fragment's poses with the learned potential PET-MAD (66 atoms): 150 s on 16 vCPUs (Intel Xeon).", "a search for a step's saddles with the learned potential PET-MAD (66 atoms): 373 s on 16 vCPUs (AMD EPYC).", "rev-vdW-DF2 search for a saddle and its ends in our DFT code, with the learned potential PET-MAD choosing the steps, 2 runs (66 atoms): 296 to 812 s each on 16 vCPUs (AMD EPYC, Intel Xeon).", "rev-vdW-DF2 relaxation of a slab in our DFT code (64 atoms): 18 s on 16 vCPUs (AMD EPYC).", "rev-vdW-DF2 single point on a slab in our DFT code, with a search for lower electronic states, 3 runs (64 to 66 atoms): 18 to 286 s each on 16 vCPUs (AMD EPYC).", "r²SCAN+rVV10 single point on a slab in our DFT code, with a search for lower electronic states, 2 runs (64 to 66 atoms): 67 to 96 s each on 16 vCPUs (AMD EPYC).", "optB88-vdW single point on a slab in our DFT code, with a search for lower electronic states, 2 runs (64 to 66 atoms): 24 to 38 s each on 16 vCPUs (AMD EPYC).", "RPBE single point on a slab in our DFT code, with a search for lower electronic states, 2 runs (64 to 66 atoms): 18 to 24 s each on 16 vCPUs (AMD EPYC).", "searches for saddles and their ends with a learned potential, and not DFT (66 atoms): 14 s on one shared H100.", "rev-vdW-DF2 force constants of an adsorbate by finite differences in our DFT code (66 atoms): 115 s on 16 vCPUs (AMD EPYC)."]}